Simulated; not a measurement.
{"formula": "Cu3PS4", "space_group": "Pmn2_1", "property": "lattice thermal conductivity", "of": {"temperature_K": 600}, "method": {"name": "the phonons' Boltzmann equation with three-phonon, four-phonon and isotope scattering, and wave-like tunnelling between branches, on forces from r²SCAN", "program": "The DFT code, phono3py 4.13 and FourPhonon 1.3, with our own scripts for the force constants", "known_error": "In our tests near 300 K, some in PBEsol, crystals that were too anharmonic for this method or had imaginary modes came out at 0.3 to 4 times the measured value."}, "notes": ["Wavevectors q are in the reciprocal axes of the conventional cell.", "The remaining notes are on the crystal's structure and ground state.", "r²SCAN puts Cu's and Ag's filled d levels too high, so such a compound's gap is typically 0.6 to 1.1 eV too narrow, and can close."], "caution": "Some of these results are doubtful; see the notes after them.", "values": {"conductivity_W_per_m_K": null}, "structure": {"cell": {"a": 7.219, "b": 6.291, "c": 6.039}, "sites": [["Cu", "2a", 0, 0.1514, 0], ["Cu", "4b", 0.247, 0.3248, 0.4923], ["P", "2a", 0, 0.8256, 0.5026], ["S", "2a", 0, 0.1355, 0.6231], ["S", "2a", 0, 0.8213, 0.1581], ["S", "4b", 0.2372, 0.668, 0.6182]], "relaxed_in": "r²SCAN", "starting_structure": "a measured one from the Crystallography Open Database"}, "ground_state": {"method": "r²SCAN", "program": "dft", "energy_above_hull_meV_per_atom": 0, "magnetic_order": "none"}, "notes_on_the_results": {"notes": ["The conductivity isn't settled at 600 K, since in displacements as large as thermal motion's the cubic forces are 31.8% of the harmonic ones, and we trust this perturbation theory only up to 30%. The fitted force constants give no imaginary phonon.", "The solution itself came to 2.21 W/(m K), as a mean over directions. That and the figures below may be far off, and count as no values. In our tests, crystals that were too anharmonic mostly came out at 0.4 to 0.9 times their measured conductivities, but CuI at 4 times. The force constants were fitted to the forces in 86 randomly displaced supercells, with Born charges found by perturbation theory with r²SCAN.", "By direction, the solution came to 2.06 W/(m K) along a, 1.94 along b and 2.61 along c.", "The heat capacity is 2.34 MJ/(m³ K). In displacements as large as classical thermal motion's, the cubic forces are 32% of the harmonic ones. The strongest bonds set that figure, which says little of a loosely held atom. Over all the modes, most of which carry little heat, the phonons' widths are on average 7.0% of their frequencies. Four-phonon collisions make 22% of the scattering of those that carry the heat.", "Half of the heat is carried by phonons below 40 cm⁻¹, and nine tenths below 63, in a spectrum that reaches 508 and whose widest gap runs from 372 to 452. Half is carried by free paths of over 67 nm, in modes that hold 0.20% of the heat capacity. Half is carried by phonons that are faster than 2.7 km/s, and half by those that live longer than 15 ps. These medians follow whichever modes still carry the heat, so more scattering can raise them.", "By frequency, 16% of the heat is carried below 20 cm⁻¹, and from there, in steps of 10 cm⁻¹, the shares are 14, 22, 16, 19, 7 and 2%, with 5% above 80. By branch, counted from the lowest at each wavevector, the first 6 carry 29, 36, 28, 1, 0 and 0%, and the other 42 together 5%.", "These are the 8 modes with the largest shares of the heat on this mesh of 441 wavevectors, each with its number of equivalent wavevectors, its frequency, speed and lifetime, and their joint share: branch 3 at q = (0, 0, 1/9), ×2, 40 cm⁻¹, 6.2 km/s, 30 ps, 6.5%; branch 2 at q = (0, 0, 1/9), ×2, 17 cm⁻¹, 2.7 km/s, 120 ps, 4.7%; branch 2 at q = (1/7, 0, 0), ×2, 19 cm⁻¹, 2.9 km/s, 87 ps, 4.4%; branch 3 at q = (0, 1/7, 0), ×2, 43 cm⁻¹, 5.3 km/s, 19 ps, 4.0%; branch 3 at q = (0, 1/7, 1/9), ×4, 54 cm⁻¹, 5.1 km/s, 13 ps, 4.0%; branch 3 at q = (1/7, 0, 1/9), ×4, 50 cm⁻¹, 5.2 km/s, 14 ps, 3.8%; branch 1 at q = (0, 0, 1/9), ×2, 17 cm⁻¹, 2.7 km/s, 91 ps, 3.6%; branch 2 at q = (1/7, 1/7, 1/9), ×8, 38 cm⁻¹, 3.0 km/s, 17 ps, 3.2%. The modes nearest Γ also stand for the longer waves that the mesh misses, so their shares, and those of the lowest frequencies, depend on the mesh. The four-phonon rates are sampled at random, so the lifetime and share of a mode that is scattered mostly that way can be far off.", "It would be 29% higher without four-phonon scattering, the same with one isotope of each element, and the same by relaxation times, which treat every collision as resisting the flow. Tunnelling between modes gives 10% of it, or 0.23 W/(m K), which is left out of the shares of the heat above. Tunnelling isn't calculated again for any figure in grains, with one isotope or without four-phonon scattering. Our own correction for the longest sound waves, which phono3py's mesh samples poorly, gives 21% of the conductivity. In grains of 100 nm, whose walls scatter every phonon, it is 1.35 W/(m K), or 61% as much.", "At 600 K its phonons are strongly damped. Heat then also shifts their frequencies, which is left out, and can change the value by a third or more.", "A separate calculation of its harmonic spectrum, by frozen waves, found no imaginary mode at its own wavevectors."]}, "run_times": {"this_property": ["Drawing of randomly displaced supercells: 2 s on 4 vCPUs (AMD EPYC).", "r²SCAN single point, 30 runs: from 55 s (48 atoms, 12 k-points) to 7.3 min (80 atoms, 2×2×2 k-mesh) on 4 vCPUs, summing to 92 min.", "r²SCAN single point, 55 runs: from 14 s (48 atoms, 2×2×2 k-mesh) to 1.8 min (80 atoms, 2×2×2 k-mesh) on 16 vCPUs, summing to 32 min.", "r²SCAN single point, 5 runs (80 atoms, 9 k-points): 4 to 5 s each on one H100 GPU, summing to 23 s.", "r²SCAN DFPT permittivity and Born charges with their ground state (16 atoms, 96 k-points, 800-point k-mesh for the field's response in a reduced basis): 3.6 min on 16 vCPUs (AMD EPYC).", "phono3py and FourPhonon, phonon Boltzmann transport with three-phonon scattering and randomly sampled four-phonon processes, after a fit of force constants to given forces (16 atoms, 441 three-phonon q-points): 3.5 min on 16 vCPUs (AMD EPYC).", "Together these used 16 vCPU-hours and 23 s of an H100."]}}